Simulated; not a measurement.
{"formula": "ScZn12", "space_group": "I4/mmm", "property": "optical response and colour of a metal", "method": {"name": "r²SCAN", "program": "dft", "known_error": "In our tests on 21 metals, its reflectance near 633 nm missed the measured one by 4 percentage points in the median, but by 19 to 28 in copper, TiN and AuAl₂, and in an earlier test by 38 in VN."}, "notes": ["The spectrum is that of independent particles, without local fields or spin–orbit coupling. The free electrons' damping isn't calculated, but taken as 0.1 eV. The transitions between bands are smeared by 0.1 eV, and their lifetimes, which would smooth peaks and dips, are left out.", "A reflectance is a flat surface's at normal incidence, and the colour is that of its mirror reflection in daylight. They and ε are means over polarisations. The film is free-standing and has that mean ε, and the sunlight is AM1.5G. The sphere is far smaller than the wavelength, and a value for a range is a mean over photon energy. The dip is the lowest clear local minimum from 390 to 750 nm, and its place is only rough.", "The lowest plasmon is taken as the first energy at which ε₁ rises through zero with an ε₂ under 2, or under 5 if that zero is sharp. The strongest peak of energy loss can lie far higher. Over 8 eV ε₁ often grazes zero, so the plasmon can be many eV wide, and another zero could have counted. Its energy hasn't been tested against measurement."], "values": {"unscreened_plasma_energy_of_free_electrons_eV": 5.78, "least_unscreened_plasma_energy_over_polarisations_eV": 5.05, "polarisation_of_plasmon_and_onset": "along c", "lowest_plasmon_eV": 12.37, "interband_onset_eV": null, "reflectance_percent": {"450 nm": 69, "550 nm": 65, "633 nm": 59, "650 nm": 59}, "permittivity_at_633_nm": {"ε1": 5.3, "ε2": 32}, "dip_in_reflectance": {"wavelength_nm": 660, "reflectance_percent": 59}, "interband_ε2": {"0.5 eV": 62, "0.75 eV": 57, "1 eV": 48, "1.25 eV": 30, "1.5 eV": 28, "2 eV": 33, "3 eV": 24, "5 eV": 4.0}, "colour_CIELAB": {"L*": 84, "a*": -2, "b*": -4, "C*": 5}, "sunlight_absorbed_by_an_opaque_piece_percent": 33, "daylight_through_a_10_nm_film_percent": 10, "width_of_hyperbolic_range_eV": 0.0, "absorption_of_a_small_sphere_in_water_um2_per_um3": {"400 to 700 nm": 7.9, "700 to 1350 nm": 4.1}, "mean_interband_ε2_from_800_to_2500_nm": 44}, "structure": {"cell": {"a": 8.656, "c": 5.095}, "sites": [["Sc", "2a", 0, 0, 0], ["Zn", "8f", 0.25, 0.25, 0.25], ["Zn", "8i", 0.3519, 0, 0], ["Zn", "8j", 0.2858, 0.5, 0]], "relaxed_in": "r²SCAN", "starting_structure": "a measured one from the Crystallography Open Database"}, "ground_state": {"method": "r²SCAN", "program": "dft", "energy_above_hull_meV_per_atom": 0, "magnetic_order": "none"}, "notes_on_the_results": {"notes": ["The free electrons' plasma energy is 5.78 eV (5.0 across c and 7.0 along c). The plasmon is given for light polarised along c, where the crystal conducts best. That polarisation's ε₁ first rises through zero at 2.00 eV, but with an ε₂ of 27 that is too damped to count as a plasmon. The lowest zero that is sharp, or has little loss, is the plasmon at 12.37 eV.", "Up to 8 eV, the mean ε₂ of the transitions between bands has a local peak of 38 at 2.2 eV. For light polarised along c, the ε₂ of the transitions between bands is already over 1 at 0.3 eV, the lowest energy that is looked at, so no onset is given. A clear window, in which it stays under 1 just above the plasmon, is looked for only where the plasmon lies under 5 eV.", "At 633 nm, by axis, ε is 8.3 + 35i across c and −0.79 + 26i along c.", "The absorption of a small sphere of it in water has no strong, clear peak between 0.5 and 5 eV, but rises to 52 μm² per μm³ by 5 eV. The sphere's plasmon needs ε₁ near −3.5 and a small ε₂.", "From 1.45 eV to 2.00 eV, ε₁ is negative for one polarisation and positive for another. But to count as hyperbolic it has to be larger in size than ε₂ in both, and no such range is 0.05 eV wide. Within that stretch it comes nearest at 1.80 eV, where ε is 5.4 + 32i across c and −4.4 + 26i along c."]}, "run_times": {"this_property": ["r²SCAN single point with independent-particle optics (13 atoms, 320 k-points, 64 empty bands): 94 min on 4 vCPUs (Intel Xeon)."]}}